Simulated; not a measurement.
{"formula": "CaLa4Au5", "space_group": "P4/mmm", "property": "plasma frequency and Fermi velocity", "method": {"name": "r²SCAN", "program": "The DFT code and BoltzTraP2 26.3.1", "known_error": "In our tests on 28 metals, its plasma frequencies missed the measured ones by 13% in the median and were mostly too high, most of all in the magnets Fe and FeSn, at 1.7 and 2.6 times the measured."}, "notes": ["BoltzTraP2 interpolated the bands from 220 irreducible k-points. The sums over the Fermi surface are at 300 K, without spin–orbit coupling. The plasma frequency is Drude's, unscreened. All electrons are taken to have one mean free path λ, which isn't calculated. Correlations that make electrons heavier are left out."], "structure": {"cell": {"a": 3.749, "c": 18.699}, "sites": [["Ca", "1a", 0, 0, 0], ["La", "2g", 0, 0, 0.1947], ["La", "2g", 0, 0, 0.3987], ["Au", "1d", 0.5, 0.5, 0.5], ["Au", "2h", 0.5, 0.5, 0.098], ["Au", "2h", 0.5, 0.5, 0.2975]], "relaxed_in": "r²SCAN", "starting_structure": "a calculated one from the Alexandria database"}, "values": {"plasma_frequency_eV": 4.5, "rms_fermi_velocity_1e5_m_per_s": 5.39, "resistivity_times_mean_free_path_1e-16_ohm_m2": 13.8, "lowest_plasma_frequency_eV": 3.6, "highest_plasma_frequency_eV": 4.89, "resistivity_times_mean_free_path_along_best_axis_1e-16_ohm_m2": 11.8, "resistivity_times_mean_free_path_along_worst_axis_1e-16_ohm_m2": 21.4}, "ground_state": {"method": "r²SCAN", "program": "dft", "energy_above_hull_meV_per_atom": 60, "magnetic_order": "none"}, "notes_on_the_results": {"notes": ["The plasma frequency is 4.89 eV in the ab plane and 3.60 along c, with a root mean square of 4.50. On their own k-mesh, these sums have 0.70 states per eV and atom at the Fermi level.", "The resistivity times λ is 11.8 × 10⁻¹⁶ Ω m² in the ab plane and 21.4 along c, with a harmonic mean of 13.8."]}, "run_times": {"this_property": ["r²SCAN single point with band energies (10 atoms, 256 k-points, bands at 45 k-points): 35 s on 4 vCPUs (Intel Xeon).", "r²SCAN single point with band energies, 4 runs (10 atoms, 256 k-points): from 24 s (bands at 100 k-points) to 47 s (bands at 320 k-points) on 16 vCPUs (Intel Xeon), summing to 2.3 min.", "BoltzTraP2, band interpolation and Boltzmann transport, 3 runs (10 atoms, 11 bands): from 5 s (45 irreducible k-points) to 5 s (220 irreducible k-points) on 4 vCPUs (AMD EPYC), summing to 15 s.", "Together these used 40 vCPU-minutes."]}}